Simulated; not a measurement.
{"formula": "CePdSb", "space_group": "P6_3/mmc", "property": "altermagnetism and spin splitting", "method": {"name": "r²SCAN", "program": "dft", "known_error": "Its classing of a given order agreed with a second analysis for all 137 antiferromagnets in our tests, so it is as sure as the calculated order and structure."}, "notes": ["These values belong to the calculated collinear order, which may well not be the real one, and another order would have others.", "The values leave out spin–orbit coupling.", "The remaining notes are on the crystal's structure and ground state.", "r²SCAN leaves the 4f electron of trivalent Ce at the Fermi level, which can make an insulator a metal. A partly filled 4f shell has several states in r²SCAN, and a calculation can end in one that is up to 0.1 eV per atom above the lowest.", "In our tests on intermetallic compounds and pnictides of trivalent Ce, HSE06 closed so narrow a gap in about half, and widened it in most others. So the gap in r²SCAN can be too wide as well as too narrow, and the crystal may be a metal.", "r²SCAN can choose the wrong magnetic order, or give one to a crystal that really has none."], "caution": "Some of these results are doubtful; see the notes after them.", "structure": {"cell": {"a": 4.608, "c": 8.114}, "sites": [["Ce", "2a", 0, 0, 0], ["Pd", "2c", "1/3", "2/3", 0.25], ["Sb", "2d", "1/3", "2/3", 0.75]], "relaxed_in": "r²SCAN", "starting_structure": "a calculated one from the Materials Project"}, "values": {"is_altermagnet": false, "largest_spin_moment_within_a_sphere_μB": 1.05, "best_other_order_less_best_altermagnet_meV_per_magnetic_atom": -2.6}, "measured": ["Measured on CePdSb (phase not stated): ordered moment 0.9 μB (for Ce, low temperature)."], "ground_state": {"method": "r²SCAN", "program": "dft", "energy_above_hull_meV_per_atom": 0, "magnetic_order": "antiferromagnetic", "kind_of_order_is_decided_in_this_method": false}, "notes_on_the_results": {"notes": ["In the calculated order, spins are parallel out to 4.06 Å, and opposed in 2/3 of the Ce–Ce pairs at 4.61 Å and in 2/3 at 6.14 Å. The real crystal's pattern can be another.", "It isn't an altermagnet, since a translation takes one spin's atoms to the other's, which makes the two spins' bands the same at every k-point. Of the orders that were searched, the best altermagnet lies within 4 meV per Ce of it, which is too close to rank. That compares the best order of each sort on the structure and k-points of the search's rougher runs, and so leaves out what each gains by relaxing.", "The remaining notes are on the crystal's structure and ground state.", "The magnetic order is undecided, since the lowest states are too close to rank with confidence."]}}